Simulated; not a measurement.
{"formula": "AgMnH2Cl8", "space_group": "C2/m", "property": "refractive index and optical absorption", "method": {"name": "r²SCAN+U+rVV10 by independent particles, moved to HSE06's gap, without excitons, local fields, phonons or spin–orbit coupling", "program": "dft", "known_error": "We have no test on magnets, and in our tests on 54 other crystals with direct gaps over 1.2 eV, it missed the refractive index measured below the gap by 3% on average."}, "notes": ["HSE06 can hold up moments and open a false gap in a compound that is really a metal, as many with one d electron or a mixed valence are.", "The onsets share the error of HSE06's gap. In our tests on 44 magnetic insulators of 3d metals, HSE06 missed the measured gap, mostly an edge of absorption, by 0.7 eV on average, and was usually too wide.", "The remaining notes are on the crystal's structure and ground state.", "r²SCAN+U+rVV10 can choose the wrong magnetic order, or give one to a crystal that really has none."], "caution": "Some of these results are doubtful; see the notes after them.", "values": {"refractive_index_at_long_wavelengths": 2.35, "electronic_permittivity": 5.67, "refractive_index_at_589_nm": 1.75, "refractive_index_at_589_nm_by_polarisation": {"along c": 0.87, "nearly perpendicular to the bc plane": 2.01, "nearly perpendicular to the ac plane": 2.39}, "birefringence_at_long_wavelengths": 0.846, "birefringence_at_589_nm": 1.522, "abbe_number": null, "onset_of_direct_absorption_at_1_per_μm_eV": 1.6, "onset_above_band_gap_eV": 0.0, "onset_of_direct_absorption_at_10_per_μm_eV": 1.6, "direct_absorption_at_589_nm_per_μm": 16, "efficiency_of_an_ideal_solar_cell_0.5_μm_thick_by_direct_absorption_percent": 30.4}, "structure": {"cell": {"a": 9.771, "b": 7.626, "c": 6.955, "beta": 91.43}, "sites": [["Ag", "2a", 0, 0, 0], ["Mn", "2c", 0, 0, 0.5], ["H", "4i", 0.2802, 0, 0.8002], ["Cl", "4i", 0.2325, 0, 0.5016], ["Cl", "4i", 0.2951, 0, 0.9891], ["Cl", "8j", 0.0025, 0.2144, 0.7317]], "relaxed_in": "r²SCAN+U+rVV10 (U = 1.7 eV on Mn)", "starting_structure": "a calculated one from the Alexandria database"}, "ground_state": {"method": "r²SCAN+U+rVV10", "program": "dft", "energy_above_hull_meV_per_atom": 32, "magnetic_order": "antiferromagnetic"}, "notes_on_the_results": {"notes": ["Every transition is moved up by 1.00 eV, which makes the least direct gap 1.60 eV, as in HSE06. That is also its band gap.", "The transition across r²SCAN+U+rVV10's least direct gap is weak: its Kane energy 2|p|²/m is 0.26 eV, as a mean over polarisations. No transition at that point up to 3.0 eV higher has a mean Kane energy of 1 eV. But absorption is strong just above that gap, so the transition across the least direct gap doesn't describe the edge.", "The polarisations' onsets lie close together: their spread, from where one reaches 1 per μm to where all do, is 0.03 eV.", "Up to 9 eV, the mean ε₂, smoothed by 0.1 eV, has 5 peaks, of which the lowest in energy and the most prominent are 9.8 at 1.7 eV, 2.8 at 2.7 eV, 4.3 at 3.5 eV and 4.3 at 4.6 eV.", "Light of 589 nm lies above the direct gap, so the index there is the real part of a complex one, which we haven't tested and which can change fast with the wavelength. The mean index rises by 0.2181 from 656 to 486 nm, for an Abbe number of 3.4, which doesn't count, since the crystal absorbs at or near those wavelengths.", "The mean indices, the absorption, its onsets and the efficiency are from n and k averaged over the three principal polarisations, whose permittivities are the eigenvalues of the complex tensor. The electronic permittivity is the mean of those eigenvalues in the static limit, and so needn't be the mean index squared. At 589 nm the three polarisations have indices of 0.87, 2.00 and 2.39, and coefficients 4πk/λ of 31, 11 and 6.2 per μm. Where the polarisations differ much, a real film or powder can be far from their mean, depending on its grains' size and orientation. Strong transitions at lower photon energies push at least one polarisation's ε₁ near or below zero there. Local fields and those transitions' lifetimes would move and weaken that resonance, so the values at this wavelength are only rough.", "Sunlight (AM1.5G) offers 25.5 mA/cm² above the band gap of 1.60 eV, of which a film 500 nm thick on a mirror, with no reflection at its front, absorbs 25.4. With only the radiative loss of a perfect absorber with that gap, a film's efficiency would be 30.4%. That is as uncertain as the absorption near the edge.", "The shift exceeds the gap that it corrects, so the strength of the absorption near the edge is uncertain. Where that absorption is strong, the index is uncertain too, even at long wavelengths. In a magnet one shift for all transitions is crude, and those within an ion's own shell, which colour many such crystals, are missing. Its magnetic order, with its orbitals, has less symmetry than the given structure, and so adds to any difference between polarisations. Domains, or warmth, would average that part out. Local fields would lower the index and the absorption most for light polarised perpendicular to its chains.", "The remaining notes are on the crystal's structure and ground state.", "The crystal's relaxation began in space group P-1 with 12 atoms in the primitive cell, and ended within 0.03 Å of the higher symmetry of space group C2/m.", "The crystal has moments on Ag, which has no U, and in our tests on such compounds the gap in r²SCAN+U+rVV10 was typically a third of HSE06's."]}, "run_times": {"this_property": ["HSE06 single point with band energies (24 atoms, 16 k-points, bands at 13 k-points, spin-polarised): 96 s on 32 vCPUs (Intel Xeon).", "r²SCAN+U+rVV10 single point with independent-particle optics (24 atoms, 84 k-points, 200 bands, k·p interpolation between the k-points, spin-polarised): 3.9 min on 16 vCPUs (Intel Xeon).", "r²SCAN+U+rVV10 single point with independent-particle optics (24 atoms, 84 k-points, 1 k-point for the optics, 45 empty bands, spin-polarised): 2.9 min on 16 vCPUs (Intel Xeon).", "Together these used 2.7 vCPU-hours."]}}